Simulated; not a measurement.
{"material": "Pm-3n V₃Si(110) on Pm-3m NiAl(110)", "family": "joints between two conductors", "design": {"substrate": "NiAl", "film": "V3Si", "fit": 1}, "method": "One abrupt interface between two stoichiometric slabs in vacuum, at 0 K, with the film strained to the substrate. Each crystal was relaxed beforehand in r²SCAN+rVV10 in VASP. The learned potential PET-MAD ranked its faces and endings, and with D3 chose the arrangement, and but for a ferromagnet set the film's thinning and inner displacements and each slab's far face, which DFT holds as they are. r²SCAN+rVV10 in our DFT code (PAW, 480 eV, dipole correction) relaxed up to 6 Å on each side of the interface, and the same atoms of each slab alone, for up to three pairs of endings. The values are those of the pair with the highest work of separation less what its two cuts cost in the potential.", "check_against_measurements": {"summary": "The works were compared with published values for 30 pairs. The 6 pairs of solid elements, whose values rest on estimated surface energies, were 0.27 J/m² off (root mean square), but the 24 of a metal on a carbide, nitride or boride, mostly measured as liquid drops and then raised by 28% (the median by which the solid metals' calculated surface energies exceed their liquids' measured surface tensions), were 1.3 J/m² too high on average, and their differences hardly beat predicting none (1.15 against 1.26 J/m²). The work functions of 41 faces, nearly all of elements, were 0.31 eV off, and 0.11 eV too low on average. Works between other compounds, and the distance, are unchecked. About a fifth of the library was added after this comparison: most of its magnets, ordered alloys and semimetals, every crystal of over 24 atoms, and those with Pr, Nd or a noble gas.", "properties": {"work of separation": {"bar": "missed, with an error in a change of 1.18 J/m², against a bar of 0.45 and 1.44 for predicting no change", "least_change_taken_as_resolved": "1.45 J/m²"}, "contact potential": {"bar": "missed, with an error in a change of 0.41 eV, against a bar of 0.30 and 0.82 for predicting no change", "least_change_taken_as_resolved": "0.45 eV"}}}, "warnings": ["Nothing tests whether the two crystals would react, or whether this interface could be grown. Other faces, endings or oxygen contents can give very different values."], "caution": "Some of these results are doubtful; see the notes after them.", "substrate": {"formula": "NiAl", "space_group": "Pm-3m", "lattice_lengths_A": [2.857, 2.857, 2.857], "face": "(110)", "cells_in_the_ending": 1, "outer_planes_before_relaxing": "NiAl, NiAl at 2.0 Å", "bare_work_function_eV": 4.91}, "film": {"formula": "V3Si", "space_group": "Pm-3n", "lattice_lengths_A": [4.673, 4.673, 4.673], "face": "(110)", "cells_in_the_ending": 1, "outer_planes_before_relaxing": "V₂, V₂ at 0.8 Å, V₂ at 1.7 Å, Si₂ at 2.5 Å", "bare_work_function_eV": 3.89}, "fit": "3 cells of V₃Si(110) on 8 of NiAl(110), with [1-11] along [1-10], in 92.4 Å² and 192 atoms; the film is strained by −0.2% and −0.2% in the plane and +0.2% along its normal", "values": {"work_of_separation_J_per_m2": 3.85, "shortest_distance_across_A": 2.29, "contact_potential_eV": -1.02}, "standard_errors": {}, "definitions": {"work_of_separation_J_per_m2": "The energy to part the interface into two relaxed slabs, with the film still strained.", "shortest_distance_across_A": "The shortest distance between an atom of the substrate and one of the film.", "contact_potential_eV": "The film's work function less the substrate's, on the bare faces that join."}, "search": ["the learned potential PET-MAD, with D3's dispersion, relaxed 30 placings of 3 pairs of endings, and has a work of separation of 4.23 J/m² for this one", "NiAl ends, before relaxing and in one cell of its face, in NiAl, NiAl at 2.0 Å", "V₃Si ends, before relaxing and in one cell of its face, in V₂, V₂ at 0.8 Å, V₂ at 1.7 Å, Si₂ at 2.5 Å"], "other_endings": ["in the same DFT with V₃Si ending in Si, V₂ at 0.8 Å, V₂ at 1.7 Å, V₂ at 2.5 Å, which ranks 0.54 J/m² behind: contact potential −0.21 eV and work of separation 3.33 J/m²", "in the same DFT with V₃Si ending in Si₂, V₂ at 0.8 Å, V₂ at 1.7 Å, V₂ at 2.5 Å, which ranks 0.58 J/m² behind: contact potential +0.04 eV and work of separation 3.28 J/m²"], "bonding": "shortest distance across 2.29 Å (V–Ni, the film's atom first); contacts within 1.17 times their covalent radii and 0.7 Å of both atoms' shortest: V–Ni 29.2 per nm² at 2.29–2.96 Å, V–Al 34.6 per nm² at 2.45–3.05 Å", "structure": {"cell_A": [[0.0, 8.082, 0.0], [-11.429, 0.0, 0.0], [0.0, 0.0, 38.4]], "symbols": "Ni Al Ni Al Ni Al Ni Al Ni Al Ni Al Ni Al Ni Al Ni Al Ni Al Ni Al Ni Al Ni Al Ni Al Ni Al Ni Al Ni Al Ni Al Ni Al Ni Al Ni Al Ni Al Ni Al Ni Al Ni Al Ni Al Ni Al Ni Al Ni Al Ni Al Ni Al Ni Al Ni Al Ni Al Ni Al Ni Al Ni Al Ni Al Ni Al Ni Al Ni Al Ni Al Ni Al Ni Al Ni Al Ni Al Ni Al Ni Al Si Si V V V V V V Si Si V V V V V V Si Si V V V V V V Si Si V V V V V V Si Si V V V V V V Si Si V V V V V V Si Si V V V V V V Si Si V V V V V V Si Si V V V V V V Si Si V V V V V V Si Si V V V V V V Si Si V V V V V V", "substrate_atoms": 96, "positions_from_the_learned_potential_A": [[-8.57, 2.02, 7.35], [-7.14, 0.0, 7.22], [-8.57, 8.08, 9.33], [-7.14, 2.02, 9.28], [-8.57, 2.02, 11.3], [-7.14, 8.08, 11.31], [-8.59, 8.05, 13.28], [-7.19, 2.03, 13.42], [-8.11, 1.94, 16.46], [-7.29, 8.05, 15.31], [-8.74, 7.42, 17.35], [-6.46, 2.64, 18.02], [-8.57, 6.06, 7.35], [-7.14, 4.04, 7.22], [-8.57, 4.04, 9.33], [-7.14, 6.06, 9.28], [-8.57, 6.06, 11.3], [-7.14, 4.04, 11.31], [-8.58, 4.04, 13.34], [-7.16, 6.04, 13.34], [-8.6, 5.95, 15.29], [-7.05, 4.02, 15.39], [-7.77, 4.82, 17.45], [-6.43, 6.59, 18.13], [-5.71, 2.02, 7.35], [-4.29, 0.0, 7.22], [-5.72, 8.08, 9.33], [-4.29, 2.02, 9.28], [-5.71, 2.02, 11.3], [-4.29, 8.08, 11.31], [-5.83, 0.02, 13.27], [-4.29, 2.05, 13.27], [-5.61, 2.15, 15.31], [-4.33, 0.14, 15.11], [-5.85, 0.5, 17.03], [-3.97, 2.19, 17.33], [-5.71, 6.06, 7.35], [-4.29, 4.04, 7.22], [-5.72, 4.04, 9.33], [-4.29, 6.06, 9.28], [-5.71, 6.06, 11.3], [-4.29, 4.04, 11.31], [-5.75, 4.01, 13.33], [-4.38, 6.08, 13.26], [-5.78, 6.12, 15.44], [-4.22, 4.13, 15.34], [-5.12, 4.51, 17.53], [-4.13, 6.73, 17.05], [-2.86, 2.02, 7.35], [-1.43, 0.0, 7.22], [-2.86, 8.08, 9.33], [-1.43, 2.02, 9.28], [-2.86, 2.02, 11.3], [-1.43, 8.08, 11.31], [-2.81, 0.01, 13.28], [-1.38, 2.02, 13.29], [-2.82, 2.03, 15.21], [-1.44, 8.02, 15.37], [-2.44, 7.84, 18.4], [-1.39, 1.76, 17.39], [-2.86, 6.06, 7.35], [-1.43, 4.04, 7.22], [-2.86, 4.04, 9.33], [-1.43, 6.06, 9.28], [-2.86, 6.06, 11.3], [-1.43, 4.04, 11.31], [-2.87, 4.08, 13.28], [-1.34, 6.05, 13.29], [-2.92, 6.14, 15.05], [-1.48, 4.0, 15.2], [-2.49, 3.93, 18.33], [-1.68, 5.86, 17.01], [-11.43, 2.02, 7.35], [-10.0, 0.0, 7.22], [-0.0, 8.08, 9.33], [-10.0, 2.02, 9.28], [-11.43, 2.02, 11.3], [-10.0, 8.08, 11.31], [-11.37, 0.01, 13.36], [-9.96, 2.0, 13.39], [-0.02, 1.96, 15.38], [-10.0, 8.06, 15.41], [-0.03, 7.65, 17.43], [-10.11, 1.52, 17.8], [-11.43, 6.06, 7.35], [-10.0, 4.04, 7.22], [-0.0, 4.04, 9.33], [-10.0, 6.06, 9.28], [-11.43, 6.06, 11.3], [-10.0, 4.04, 11.31], [-11.31, 4.01, 13.37], [-9.98, 6.05, 13.32], [-11.31, 5.92, 15.37], [-9.74, 3.79, 15.61], [-0.17, 3.91, 17.08], [-10.11, 5.54, 17.83], [-10.18, 1.2, 31.18], [-10.09, 5.35, 31.18], [-8.66, 7.39, 30.63], [-7.8, 4.56, 30.63], [-10.14, 3.28, 29.72], [-0.61, 4.63, 29.72], [-9.61, 6.04, 28.88], [-6.86, 5.9, 28.88], [-8.24, 3.94, 28.1], [-0.61, 2.62, 28.1], [-10.61, 4.62, 27.28], [-9.66, 1.93, 27.28], [-8.23, 5.97, 26.45], [-10.14, 7.32, 26.45], [-0.14, 3.28, 25.64], [-8.71, 3.28, 25.64], [-10.14, 1.26, 24.81], [-10.14, 5.3, 24.81], [-8.7, 7.33, 23.99], [-7.76, 4.62, 23.99], [-10.12, 3.28, 23.17], [-0.61, 4.62, 23.19], [-9.65, 5.98, 22.33], [-6.83, 5.99, 22.33], [-8.24, 3.96, 21.51], [-0.62, 2.58, 21.6], [-10.62, 4.62, 20.66], [-9.64, 1.98, 20.59], [-8.32, 5.99, 19.89], [-10.12, 7.44, 19.8], [-0.24, 3.21, 19.26], [-8.76, 3.42, 19.04], [-2.56, 3.89, 31.18], [-2.48, 8.05, 31.18], [-1.04, 2.0, 30.63], [-0.18, 7.25, 30.63], [-2.52, 5.97, 29.72], [-4.42, 7.32, 29.72], [-1.99, 0.66, 28.88], [-10.67, 0.51, 28.88], [-0.62, 6.63, 28.1], [-4.42, 5.31, 28.1], [-2.99, 7.32, 27.28], [-2.04, 4.63, 27.28], [-0.61, 0.59, 26.45], [-2.52, 1.93, 26.45], [-3.95, 5.97, 25.64], [-1.09, 5.97, 25.64], [-2.52, 3.95, 24.81], [-2.52, 7.99, 24.81], [-1.09, 1.93, 24.02], [-0.13, 7.33, 24.02], [-2.52, 5.97, 23.2], [-4.43, 7.31, 23.19], [-2.06, 0.57, 22.33], [-10.58, 0.61, 22.34], [-0.57, 6.7, 21.61], [-4.47, 5.25, 21.6], [-3.0, 7.23, 20.76], [-1.99, 4.67, 20.79], [-0.58, 0.61, 19.88], [-2.53, 1.91, 19.91], [-3.85, 5.76, 19.27], [-0.9, 6.01, 19.3], [-6.37, 6.59, 31.18], [-6.28, 2.66, 31.18], [-4.85, 4.69, 30.63], [-3.99, 1.86, 30.63], [-6.33, 0.58, 29.72], [-8.23, 1.93, 29.72], [-5.8, 3.35, 28.88], [-3.05, 3.21, 28.88], [-4.43, 1.25, 28.1], [-8.23, 8.0, 28.1], [-6.8, 1.93, 27.28], [-5.85, 7.32, 27.28], [-4.42, 3.28, 26.45], [-6.33, 4.62, 26.45], [-7.76, 0.59, 25.64], [-4.9, 0.58, 25.64], [-6.33, 6.65, 24.81], [-6.33, 2.6, 24.81], [-4.91, 4.62, 24.02], [-3.96, 1.92, 24.0], [-6.35, 0.58, 23.17], [-8.23, 1.93, 23.16], [-5.89, 3.25, 22.34], [-3.0, 3.26, 22.34], [-4.44, 1.25, 21.55], [-8.24, 8.01, 21.5], [-6.83, 1.92, 20.63], [-5.83, 7.32, 20.68], [-4.46, 3.23, 19.88], [-6.35, 4.6, 19.92], [-7.81, 0.63, 19.05], [-4.79, 0.51, 19.15]], "relaxed_positions_A": [[-8.57, 2.02, 7.35], [-7.14, 0.0, 7.22], [-8.57, 8.08, 9.33], [-7.14, 2.02, 9.28], [-8.57, 2.02, 11.3], [-7.14, 8.08, 11.31], [-8.59, 8.04, 13.28], [-7.19, 2.03, 13.44], [-8.14, 1.96, 16.44], [-7.28, 8.06, 15.32], [-8.75, 7.44, 17.4], [-6.48, 2.61, 18.04], [-8.57, 6.06, 7.35], [-7.14, 4.04, 7.22], [-8.57, 4.04, 9.33], [-7.14, 6.06, 9.28], [-8.57, 6.06, 11.3], [-7.14, 4.04, 11.31], [-8.58, 4.05, 13.35], [-7.15, 6.04, 13.36], [-8.59, 5.96, 15.34], [-7.04, 4.02, 15.4], [-7.77, 4.79, 17.49], [-6.43, 6.58, 18.16], [-5.71, 2.02, 7.35], [-4.29, 0.0, 7.22], [-5.72, 8.08, 9.33], [-4.29, 2.02, 9.28], [-5.71, 2.02, 11.3], [-4.29, 8.08, 11.31], [-5.83, 0.02, 13.28], [-4.29, 2.05, 13.28], [-5.61, 2.14, 15.34], [-4.34, 0.13, 15.13], [-5.85, 0.48, 17.07], [-3.98, 2.16, 17.36], [-5.71, 6.06, 7.35], [-4.29, 4.04, 7.22], [-5.72, 4.04, 9.33], [-4.29, 6.06, 9.28], [-5.71, 6.06, 11.3], [-4.29, 4.04, 11.31], [-5.75, 4.02, 13.35], [-4.38, 6.08, 13.28], [-5.79, 6.13, 15.46], [-4.22, 4.13, 15.38], [-5.11, 4.5, 17.58], [-4.12, 6.71, 17.08], [-2.86, 2.02, 7.35], [-1.43, 0.0, 7.22], [-2.86, 8.08, 9.33], [-1.43, 2.02, 9.28], [-2.86, 2.02, 11.3], [-1.43, 8.08, 11.31], [-2.8, 0.01, 13.3], [-1.38, 2.02, 13.3], [-2.82, 2.01, 15.23], [-1.43, 8.02, 15.41], [-2.45, 7.84, 18.41], [-1.39, 1.76, 17.42], [-2.86, 6.06, 7.35], [-1.43, 4.04, 7.22], [-2.86, 4.04, 9.33], [-1.43, 6.06, 9.28], [-2.86, 6.06, 11.3], [-1.43, 4.04, 11.31], [-2.88, 4.07, 13.31], [-1.34, 6.05, 13.3], [-2.91, 6.13, 15.07], [-1.47, 4.0, 15.24], [-2.52, 3.95, 18.31], [-1.66, 5.87, 17.03], [-11.43, 2.02, 7.35], [-10.0, 0.0, 7.22], [-0.0, 8.08, 9.33], [-10.0, 2.02, 9.28], [-11.43, 2.02, 11.3], [-10.0, 8.08, 11.31], [-11.37, 0.0, 13.39], [-9.95, 1.99, 13.41], [-0.03, 1.98, 15.39], [-9.99, 8.08, 15.43], [-0.01, 7.64, 17.49], [-10.11, 1.54, 17.86], [-11.43, 6.06, 7.35], [-10.0, 4.04, 7.22], [-0.0, 4.04, 9.33], [-10.0, 6.06, 9.28], [-11.43, 6.06, 11.3], [-10.0, 4.04, 11.31], [-11.3, 4.01, 13.41], [-9.98, 6.05, 13.34], [-11.29, 5.92, 15.38], [-9.75, 3.8, 15.61], [-0.15, 3.89, 17.14], [-10.1, 5.55, 17.85], [-10.19, 1.2, 31.27], [-10.11, 5.36, 31.28], [-8.67, 7.39, 30.72], [-7.81, 4.56, 30.72], [-10.15, 3.28, 29.82], [-0.62, 4.63, 29.81], [-9.62, 6.05, 28.97], [-6.87, 5.9, 28.97], [-8.25, 3.94, 28.19], [-0.62, 2.62, 28.2], [-10.63, 4.63, 27.37], [-9.67, 1.93, 27.37], [-8.24, 5.97, 26.54], [-10.15, 7.32, 26.54], [-0.15, 3.28, 25.73], [-8.72, 3.28, 25.73], [-10.15, 1.26, 24.9], [-10.15, 5.3, 24.9], [-8.72, 7.33, 24.05], [-7.77, 4.62, 24.05], [-10.13, 3.28, 23.25], [-0.61, 4.62, 23.28], [-9.65, 5.98, 22.4], [-6.84, 5.99, 22.39], [-8.25, 3.95, 21.59], [-0.62, 2.57, 21.67], [-10.64, 4.61, 20.71], [-9.68, 1.96, 20.64], [-8.31, 5.99, 19.94], [-10.14, 7.42, 19.88], [-0.28, 3.22, 19.33], [-8.76, 3.44, 19.1], [-2.57, 3.9, 31.27], [-2.49, 8.05, 31.28], [-1.05, 2.0, 30.72], [-0.19, 7.25, 30.72], [-2.53, 5.97, 29.82], [-4.43, 7.32, 29.81], [-2.01, 0.66, 28.97], [-10.68, 0.51, 28.97], [-0.64, 6.63, 28.19], [-4.43, 5.31, 28.2], [-3.01, 7.32, 27.37], [-2.05, 4.63, 27.37], [-0.62, 0.59, 26.54], [-2.53, 1.93, 26.54], [-3.96, 5.97, 25.73], [-1.1, 5.97, 25.73], [-2.53, 3.95, 24.9], [-2.53, 7.99, 24.9], [-1.1, 1.93, 24.08], [-0.15, 7.32, 24.09], [-2.53, 5.97, 23.28], [-4.44, 7.32, 23.27], [-2.07, 0.57, 22.42], [-10.58, 0.6, 22.42], [-0.58, 6.69, 21.69], [-4.48, 5.25, 21.69], [-2.98, 7.23, 20.82], [-2.04, 4.67, 20.84], [-0.59, 0.59, 19.93], [-2.55, 1.91, 19.93], [-3.9, 5.75, 19.34], [-0.91, 5.99, 19.36], [-6.38, 6.59, 31.27], [-6.3, 2.66, 31.28], [-4.86, 4.7, 30.72], [-4.0, 1.86, 30.72], [-6.34, 0.59, 29.82], [-8.24, 1.93, 29.81], [-5.82, 3.35, 28.97], [-3.06, 3.21, 28.97], [-4.44, 1.25, 28.19], [-8.24, 8.01, 28.2], [-6.82, 1.93, 27.37], [-5.86, 7.32, 27.37], [-4.43, 3.28, 26.54], [-6.34, 4.63, 26.54], [-7.77, 0.59, 25.73], [-4.91, 0.59, 25.73], [-6.34, 6.65, 24.9], [-6.34, 2.61, 24.9], [-4.92, 4.63, 24.09], [-3.96, 1.94, 24.07], [-6.36, 0.59, 23.25], [-8.25, 1.94, 23.23], [-5.91, 3.24, 22.4], [-3.01, 3.25, 22.41], [-4.45, 1.24, 21.63], [-8.24, 8.01, 21.58], [-6.84, 1.94, 20.67], [-5.82, 7.3, 20.71], [-4.48, 3.23, 19.93], [-6.35, 4.61, 19.96], [-7.82, 0.61, 19.12], [-4.82, 0.54, 19.23]], "largest_force_eV_per_A": 0.039}, "notes_on_the_results": {"known_limit": "The crystals have begun to react or mix, which the values include, where atoms have lost at least half of their shortest bonds to their own crystal and are bonded to the other: 1 Ni of NiAl (from Al to V). Where a line on other endings gives only their values, their warnings weren't printed. Such an ending may have a field, charge in its bands, next to no gap or rearranged atoms, as about half of those in a test of junctions did."}, "run_times": ["structure search with the learned potential PET-MAD and D3 (192 atoms): 318 s on 16 vCPUs (AMD EPYC).", "r²SCAN+rVV10 relaxation of a slab in our DFT code, 7 runs (96 to 192 atoms): 58 to 782 s each on 16 vCPUs (AMD EPYC, Intel Xeon).", "r²SCAN+rVV10 single point of a slab in our DFT code, 3 runs (192 atoms): 342 to 403 s each on 60 vCPUs (AMD EPYC).", "r²SCAN+rVV10 single point of a slab in our DFT code, 4 runs (96 atoms): 51 to 137 s each on 16 vCPUs (AMD EPYC)."]}